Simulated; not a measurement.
{"formula": "Na2CuSi4O10", "space_group": "P-1", "property": "magnetic ground state among collinear orders", "method": {"name": "r²SCAN", "program": "dft", "known_error": "On insulators without a U in our tests, it told rightly whether a magnet has a net moment or is an antiferromagnet in 124 of 135, missed measured ordered moments by 0.4 μB on average, and gave an order to 9 of 22 that really have none. Its competing phases and elements may have used one too. Put on one zero, their energies agreed within 0.13 meV per atom in nine of ten, but about one magnetic run in fifty ended in another state."}, "notes": ["The moments are spins alone, and a site's is that within a sphere whose radius is about 0.4 of its atom's shortest bond.", "A label such as O1 counts that element's sites, in the structure's order."], "caution": "Some of these results are doubtful; see the notes after them.", "values": {"magnetic_order": "antiferromagnetic", "kind_of_order_is_decided_in_this_method": false, "net_moment_μB_per_formula_unit": 0.0, "site_moments_μB": {"Cu": [0.72, -0.72], "O1": [0.05, -0.05], "O4": [0.06, -0.06], "O8": [0.06, -0.06], "O9": [0.05, -0.05]}, "list_of_orders": [{"order": "spins opposed in all of the Cu–Cu pairs at 3.40 Å, none at 4.93 Å, none at 5.76 Å and all at 7.71 Å", "energy_meV_per_magnetic_atom": -0.3}, {"order": "spins opposed in all of the Cu–Cu pairs at 3.40 Å, none at 4.93 Å, none at 5.76 Å and none at 7.71 Å", "energy_meV_per_magnetic_atom": -0.3}, {"order": "spins opposed in all of the Cu–Cu pairs at 3.40 Å, all at 4.93 Å, none at 5.76 Å and all at 7.71 Å", "energy_meV_per_magnetic_atom": -0.3}, {"order": "spins opposed in none of the Cu–Cu pairs at 3.40 Å, none at 4.93 Å, all at 5.76 Å and all at 7.71 Å", "energy_meV_per_magnetic_atom": -0.3}, {"order": "the ground state's order (spins opposed in all of the Cu–Cu pairs at 3.40 Å, all at 4.93 Å, all at 5.76 Å and all at 7.71 Å)", "energy_meV_per_magnetic_atom": -0.2}, {"order": "parallel spins", "energy_meV_per_magnetic_atom": 0}]}, "structure": {"cell": {"a": 6.934, "b": 7.603, "c": 9.723, "alpha": 105.57, "beta": 98.66, "gamma": 115.01}, "sites": [["Na", "2i", 0.187, 0.2758, 0.0243], ["Na", "2i", 0.1854, 0.6421, 0.4207], ["Cu", "2i", 0.3115, 0.3566, 0.5731], ["Si", "2i", 0.0647, 0.8718, 0.7512], ["Si", "2i", 0.2751, 0.6447, 0.8524], ["Si", "2i", 0.354, 0.1057, 0.2648], ["Si", "2i", 0.4557, 0.7476, 0.1908], ["O", "2i", 0.0346, 0.2757, 0.4197], ["O", "2i", 0.1007, 0.0512, 0.1804], ["O", "2i", 0.1103, 0.75, 0.8588], ["O", "2i", 0.165, 0.4318, 0.7144], ["O", "2i", 0.2911, 0.0931, 0.7981], ["O", "2i", 0.3202, 0.6121, 0.0115], ["O", "2i", 0.3411, 0.8846, 0.2611], ["O", "2i", 0.433, 0.5815, 0.2658], ["O", "2i", 0.458, 0.2749, 0.4299], ["O", "2i", 0.4866, 0.1782, 0.1478]], "relaxed_in": "r²SCAN", "starting_structure": "a measured one from the Crystallography Open Database"}, "ground_state": {"method": "r²SCAN", "program": "dft", "energy_above_hull_meV_per_atom": 7}, "notes_on_the_results": {"notes": ["By their coarse meshes of k-points, the list's energies can be several meV off.", "The lowest orders that were compared lie within 1 meV per magnetic atom of each other, so in this method the crystal would order only below about 10 K, if at all, unless other pairs of spins couple more strongly.", "The magnetic order is undecided, since the lowest states are too close to rank with confidence. One of them has a net moment of 1.0 μB per formula unit, and the values are for another. Spins are opposed in all of the Cu–Cu pairs at 3.40 Å and in all at 4.93 Å. The spins form alternating (1 0 −1) layers, 2.8 to 3.1 Å apart.", "This is the lowest state found from 17 collinear starts. The list's distances and energies, per Cu, are from rougher runs with fewer k-points, on the structure relaxed from parallel spins. With the full k-points, and relaxed only where that promised a gain, this state lies 0.2 meV per Cu below parallel spins. Relaxing this order promised next to no gain, so its structure is the one to which the parallel start relaxed. The order that is lowest in the list has no final run to set against this one, so the pattern of the opposed spins is in doubt. The gap depends on the order: in r²SCAN and on the same k-points, another state, with a net moment of 1.0 μB per formula unit, has a gap that is 0.06 eV narrower. The list leaves out further states, from −0.2 up.", "Without a U, the gap in r²SCAN of a compound with moments on an open d shell can be several times too narrow."]}}